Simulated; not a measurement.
{"film": "amorphous Ga₂O₃", "defect": "an added H₂ molecule", "series": "H₂ molecules in amorphous Ga₂O₃, from site to site", "method": "Plane-wave PAW DFT in our DFT code, at the one k-point (¼, ¼, ¼) and at the film's own fixed lattice. r²SCAN found the structures, with the middle of a smooth cutoff at 330 eV in the searches and then at 540 eV. HSE06, DD-PBE0 and HISS are single points at those structures, at 510 eV. DD-PBE0 has 1/ε∞ = 0.307 of exact exchange, by the film's calculated ε∞, and HISS is a double range-separated hybrid. An even number of electrons was relaxed without spin, and then tested for a lower magnetic state in r²SCAN, but in the hybrids only at saddles with a narrow gap. \"HSE06, relaxed\" is no single point, but has each structure converged again in HSE06. At each charge DFT relaxed starting structures about the site, and for a full shell that stayed there a learned potential proposed more. The lowest form at the site was taken, which needn't be the lowest in the cell. Where hops were searched, it then settled, step by step, into any lower minimum that it reaches with its electrons kept, either over less than 0.2 eV or, if that minimum is no hop away, by a way no higher than its lowest hop. Values are for the settled form unless they say otherwise. Only intact H₂ was searched, and a split pair may lie lower. Its turning is treated as a harmonic vibration, which is crude in a wide void. A formation energy has the Fermi level at the conduction edge, counts O from ½O₂ and H from ½H₂ at rest, and has Kumagai and Oba's correction for a charge's images. A level (q/q′) is the Fermi level at which those charges tie. Levels are counted from the same method's conduction edge in the perfect cell, with its atoms at rest, so a negative one is in the gap and a positive one in the band. That edge is at Γ, from a 2×2×2 mesh. Electrons that spread over more than a quarter of the atoms are the band's, and give no value. Atoms' shares and charges, lengths and harmonic wavenumbers are r²SCAN's. A free energy adds the ideal gas and three modes for each atom that comes or goes, and no other change in the film's vibrations or edges. To see whether the glass itself had relaxed, each full shell's form was undone, with any missing O put back in the best of up to 25 holes. A form one hop away wasn't, and may include such a gain. It's the end of one of the lowest few hops, and others may end lower. In, Ga and Zn count as bonded to O within 2.65, 2.35 and 2.5 Å, and to H within 2.45, 2.2 and 2.25. A bond to O is broken or made if it passes that by 0.15 Å on both sides. Coordinates are in Å from the O, the vacant site, the H or the middle of two H.", "film's_making": "The film is modelled by 8 cubic, periodic and stoichiometric cells of 180 atoms, with no surface and no hydrogen of their own. A learned potential cooled each from a melt, at 10 K/ps from 1,900 to 700 K, at no pressure. r²SCAN relaxed the cells to zero pressure, though a cube keeps a shear stress of about 1 GPa, and aged them: it put a vacancy (neutral, and +2) or a proton at each O, or a hydride beside each metal atom, relaxed, undid that and relaxed again, and kept any form that was over 0.04 eV lower with no O–O or metal–metal bond. A wider search can still find lower ones. A sputtered or ALD film isn't made so, and its structure may differ.", "known_errors": "At 34 sites r²SCAN's search was repeated with twice the effort and another seed. Of their 60 forms, 49 kept their energy within 0.05 eV. Seven came out lower, by up to 0.4 eV (about 30% of r²SCAN's gap), and four higher, by up to 0.75. Forms in five compositions were relaxed again in cells eight times as large, in r²SCAN at the lower cutoff and with no new search. Some bare vacancies then gave their electrons to the band, and fell by 0.4 to 1.5 eV (30% of r²SCAN's gap or more), so the small cell can hold forms that a film wouldn't. They were all three neutral ones whose filled level lay within 0.3 eV of the conduction edge, three of 13 from there to 0.7, and seven of nine at +1 within 0.6, but none of 13 deeper forms. With electrons kept at the defect, 39 levels moved by 0.05 eV (root mean square; 4% of that gap), and 81 formation energies by 0.06, but 20 others, in which more than five atoms move over 0.5 Å, by 0.18 (15%). At the same structures, 16 r²SCAN levels differed in VASP by 0.04 eV, and 40 formation energies by 0.07 (root mean squares; 3 and 5% of the gap). From each method's conduction edge, 29 levels lay on average 0.57 eV higher in r²SCAN than in the RPA with G₀W₀'s edge, and 0.40 higher in HSE06 (19 and 14% of G₀W₀'s gap). DD-PBE0's and HISS's differed from the RPA's by 2 and 5% of it (root mean squares), though their gaps are 17% wider.", "lab_check": "We found no measured energy of H₂ in such a film, so that is unchecked. In crystalline ZnO, r²SCAN's harmonic H–H stretch was 1.4% under the one that measured lines imply.", "cell": {"atoms": "Ga72 O108", "side_Å": 12.95, "film's_density_g/cm³": 5.26}, "site": "cell 1, site 133, an O that was chosen beside its cell's widest void", "cell's_gap_eV": {"r²SCAN": 2.5, "HSE06": 3.66, "DD-PBE0": 4.97, "HISS": 4.72, "HSE06, relaxed": 3.69}, "charges": [{"charge": "0", "starting_structures": "33, of which 3 went to another place or bonding", "hydrogen_is": "H₂", "hydrogen": [{"nearest_O_Å": 2.598, "other_H_Å": 0.744, "Bader_charge_e": 0.0}, {"nearest_O_Å": 2.677, "other_H_Å": 0.744, "Bader_charge_e": 0.0}], "from_the_chosen_site_Å": 2.95, "film's_change": {"furthest_move": "O by 0.01 Å"}, "atoms_within_3.5_Å_xyz": "H 0.01 0.33 0.17; H -0.01 -0.33 -0.17; O -0.37 2.69 1.19; O -0.17 -2.98 -0.54; O -1.88 -1.17 -2.27; O 0.32 -2.18 2.32; O 1.94 2.41 -0.89", "H's_wavenumbers_cm⁻¹": [4381, 310, 271, 174, 109, 87], "formation_energy_eV": {"r²SCAN": -0.04, "HSE06": 0.02, "DD-PBE0": 0.02, "HISS": 0.0, "HSE06, relaxed": 0.02}, "to_add_for_a_free_energy_eV": {"for its H, against 0.05 bar of H₂": {"100 °C": 0.45, "250 °C": 0.6, "400 °C": 0.75}}}], "note_on_the_runs": "A run of rough relaxations has up to four, with the time of all and the steps of the longest.", "run_times": ["rough r²SCAN relaxations of a search, in our DFT code, 10 runs (180 to 182 atoms): 59 to 814 s each on 8 vCPUs (AMD EPYC, Intel Xeon).", "relaxations with a learned potential, and not DFT (182 atoms): 6 s on one shared H100.", "r²SCAN relaxation and single point, in our DFT code (182 atoms): 264 s on 8 vCPUs (AMD EPYC).", "single points in HSE06, DD-PBE0, HISS, with the search for lower states, in our DFT code, 2 runs (180 to 182 atoms): 41 to 47 s each on one H200.", "HSE06 relaxation and single point, in our DFT code, 2 runs (180 to 182 atoms): 21 to 31 s each on one H200.", "r²SCAN force constants by finite differences, in our DFT code (182 atoms): 547 s on 8 vCPUs (AMD EPYC).", "the molecule H₂ in each method, in our DFT code (2 atoms): 47 s on one H200.", "rough r²SCAN relaxations of a search, in our DFT code (180 atoms): 8 s on one H200.", "r²SCAN relaxation and single point, in our DFT code (180 atoms): 22 s on one H200.", "single points in r²SCAN, HSE06, DD-PBE0, HISS, with the search for lower states, in our DFT code (180 atoms): 126 s on one H200.", "single points in HSE06, with the search for lower states, in our DFT code (180 atoms): 99 s on one H200."]}